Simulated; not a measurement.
{"property": "adsorption energy", "adsorbate": "Hf(OtBu)4", "adsorbate_name": "tetrakis(tert-butoxo)hafnium", "adsorbate_formula": "C16H36HfO4", "surface": "bare Ru(0001)", "series": ["Adsorption of compounds of Hf on bare Ru(0001), changing the ligands", "Adsorption of Hf(OtBu)4 on the close-packed faces of bare metals, changing the metal", "Adsorption of Hf(OtBu)4 on the metals, nitrides and oxides that meet in selective deposition, changing the surface", "Adsorption of Hf(OtBu)4 on Ru(0001), changing how the surface is ended"], "definition": "The energy of the slab with one adsorbate, less those of the relaxed clean slab and the free adsorbate, so that a negative one means binding. It has no zero-point, thermal or spin–orbit term.", "method": "Plane-wave PAW DFT, with a dipole correction and Gaussian smearing of 0.2 eV, extrapolated to none. r²SCAN+rVV10 relaxed the slabs at a cutoff of 570 eV with a shifted 2×2 mesh, and their energies are single points with a shifted 3×3 mesh. rev-vdW-DF2 and vdW-DF2 each relaxed the lowest structure and its references again, with no search of its own (so a looser form may be lower in it) and with the slab scaled to its own lattice, at 510 eV (570 for vdW-DF2). The free adsorbate is in a box, at Γ with 0.01 eV of smearing, relaxed from a conformer that the learned potential OrbMol chose. The DFT code's cutoffs are the middle of a smooth edge, and its single points have its search for lower electronic states. The slab's runs have no spin.", "slab": "The slab was cut from the bulk crystal, with 4 atomic layers. The lowest 2 are held at the bulk's places. Its pattern was then repeated in a wider cell. Its cell has 100 Ru, and one adsorbate on one side, which is 0.63 per nm².", "search": "The learned potential PET-MAD with D3 and another learned potential proposed poses from 240 starts and 48 further moves. DFT took a few steps in 10 trials, and went on to relax 3. The search was for the whole molecule, and didn't look for its reactions, whose products may lie much lower. Starts were put in contact, so a barrier may lie between the gas and a structure here.", "known_errors": "Against 16 measured energies of NH₃ and small organic molecules on Cu, Ag, Au and Pt, r²SCAN+rVV10 failed our check. It missed them by 0.22 eV on average (31% of their mean), always binding too strongly, and changes between like cases by 0.22 eV (42%). The other methods' errors in the energies were 11% in rev-vdW-DF2, 34% in vdW-DF2 and 55% in RPBE (4 cases). None of those adsorbates had Hf. Against the RPA on its own structures, on Cu, Ru, Mo and TiN, r²SCAN+rVV10 bound molecules more strongly by 0.42 eV on average (44%, in 38 cases), and atoms and radicals by 0.45 eV (12%, in 17). rev-vdW-DF2 did so by 21% and 13%. In 70 random cases, two searches that were at least as thorough as this one differed by over 0.05 eV in five (by up to 1.2 eV, or about 50%), and in a sixth only one of them found a minimum with the molecule whole. So a lower structure is missed in a few per cent or more. In 25 cases, 1.3 to 2 times the area moved the energy by 0.02 eV on average (1%), and 0.19 at most. On ten metallic faces two more held layers moved CO's and O's energies by 0.06 eV on average (2%), and by 0.13 at most.", "adsorption_energy_eV": {"r²SCAN+rVV10": -2.96, "rev-vdW-DF2": -2.1, "vdW-DF2": -1.13}, "agreement": "The 3 functionals agree on the sign. They span 1.83 eV, or 62% of r²SCAN+rVV10's value.", "log10_of_the_desorption_rate_per_s": {"about": "Only an estimate, which takes the binding energy for the barrier. Its prefactor of 1e16 per second is assumed, and could be off by two or three powers of ten. Each 0.1 eV of error in the energy is about another, and r²SCAN+rVV10 mostly binds too strongly, so the true rate is probably higher, and may lie outside the range. A reaction may come first.", "150 °C": {"r²SCAN+rVV10": -19, "range_over_the_functionals": [-19, 3]}, "300 °C": {"r²SCAN+rVV10": -10, "range_over_the_functionals": [-10, 6]}}, "in_r²SCAN+rVV10": {"geometry": {"about": "A bond here is a distance within 0.4 Å of the sum of two covalent radii, or 0.3 Å with H.", "binding": "Its Hf is bonded to 1 Ru of the surface; 3 of its O are each bonded to 1 Ru of the surface; 3 of its H are each bonded to 1 Ru of the surface.", "bonds_to_the_surface": {"adsorbate Hf (which had bonds to 4 O) to surface Ru": {"ang": [2.59], "bond_index_ICOBI": [0.74]}, "adsorbate O (which had bonds to 1 C and 1 Hf) to surface Ru": {"ang": [2.19, 2.2, 2.21], "bond_index_ICOBI": [0.29, 0.28, 0.26]}, "adsorbate H (which had bonds to 1 C) to surface Ru": {"ang": [2.0, 2.03, 2.06], "bond_index_ICOBI": [0.07, 0.06, 0.05]}}, "height_of_its_lowest_O_over_the_outermost_Ru_ang": 2.26, "its_most_changed_bonds_free_and_adsorbed_ang": {"Hf–O": [[1.92, 2.167], [1.919, 2.157], [1.919, 2.075], [1.919, 1.935]], "C–H": [[1.091, 1.123], [1.092, 1.118], [1.092, 1.114], [1.092, 1.112]], "C–O": [[1.412, 1.44], [1.412, 1.437], [1.412, 1.435], [1.41, 1.424]]}, "largest_move_in_the_slab_but_for_H_ang": {"Ru": 0.12}, "shortest_distance_to_its_periodic_images_ang": 3.97}, "parts_of_the_energy_eV": {"straining_the_slab": 0.34, "straining_the_adsorbate": 3.88, "between_its_periodic_images_without_the_slab": -0.04, "joining_the_two_in_those_shapes": -7.14}, "rVV10's_term_within_the_whole_eV": -2.07, "bader_charges_e": {"net_on_the_adsorbate's_atoms": -0.25, "at_its_closest_bonds_before_and_after": {"adsorbate Hf (which had bonds to 4 O)": [2.64, 2.36], "adsorbate O (which had bonds to 1 C and 1 Hf)": [-1.26, -1.18], "adsorbate H (which had bonds to 1 C)": [-0.01, -0.05], "surface Ru": [-0.06, -0.39]}}, "dipole_of_the_free_adsorbate_debye": 0.23, "work_function_clean_and_covered_eV": [5.15, 3.49], "d_band_centre_of_the_clean_site_from_the_fermi_level_eV": {"Ru": -1.58}, "other_relaxed_structures": [{"binding": "Its Hf is bonded to 2 Ru of the surface; 2 of its O are each bonded to 1 Ru of the surface; 4 of its H are each bonded to 1 Ru of the surface.", "closest_bonds": ["adsorbate Hf (which had bonds to 4 O) to surface Ru, 2.94 Å", "adsorbate Hf (which had bonds to 4 O) to surface Ru, 2.95 Å"], "energy_from_the_same_zero_eV": -2.89}, {"binding": "Its Hf is bonded to 1 Ru of the surface; 3 of its O are each bonded to 1 Ru of the surface; 1 of its H is bonded to 1 Ru of the surface.", "closest_bonds": ["adsorbate Hf (which had bonds to 4 O) to surface Ru, 2.56 Å", "adsorbate O (which had bonds to 1 C and 1 Hf) to surface Ru, 2.17 Å"], "energy_from_the_same_zero_eV": -2.89}], "structure": {"about": "In Å, from the slab's nearest atom, with z along the outward normal.", "cell_ang": [[13.485, 0.0, 0.0], [-6.743, 11.678, 0.0], [0.0, 0.0, 30.0]], "adsorbate": ["Hf -3.66 3.13 2.34", "C 0.51 2.59 3.19", "C -0.73 1.70 3.17", "C -1.34 1.63 4.57", "C -0.33 0.28 2.76", "O -1.70 2.22 2.25", "H 1.25 2.21 3.89", "H 0.99 2.62 2.19", "H 0.25 3.62 3.44", "H -1.72 2.60 4.88", "H -0.58 1.32 5.29", "H -2.16 0.92 4.58", "H -1.21 -0.32 2.51", "H 0.22 -0.23 3.55", "H 0.42 0.32 1.93", "C -6.71 6.40 2.94", "C -6.40 4.92 3.14", "C -7.67 4.12 2.88", "C -5.95 4.68 4.58", "O -5.34 4.49 2.26", "H -7.27 6.55 1.99", "H -7.39 6.76 3.71", "H -5.82 7.03 2.94", "H -8.37 4.20 3.72", "H -8.26 4.53 2.03", "H -7.46 3.07 2.69", "H -5.71 3.63 4.73", "H -5.07 5.28 4.82", "H -6.74 4.97 5.28", "C -2.01 5.28 4.56", "C -2.18 5.92 3.18", "C -3.23 7.01 3.27", "C -0.86 6.53 2.76", "O -2.57 4.89 2.26", "H -1.86 6.05 5.32", "H -2.90 4.70 4.83", "H -1.15 4.61 4.58", "H -4.13 6.64 3.75", "H -3.49 7.38 2.26", "H -2.86 7.87 3.83", "H -0.99 7.30 1.96", "H -0.42 7.12 3.57", "H -0.13 5.78 2.45", "C -4.42 -0.48 3.72", "C -5.02 0.81 4.29", "C -4.79 0.91 5.80", "C -6.52 0.83 3.99", "O -4.40 1.93 3.66", "H -4.89 -1.35 4.17", "H -4.57 -0.52 2.64", "H -3.34 -0.54 3.91", "H -5.27 0.07 6.31", "H -5.21 1.84 6.18", "H -3.73 0.89 6.03", "H -7.00 -0.06 4.40", "H -6.68 0.83 2.91", "H -6.99 1.71 4.43"], "nearest_atoms_of_the_slab": ["Ru 0.00 0.00 0.00", "Ru -1.31 7.06 -0.03", "Ru -8.12 4.66 -0.02", "Ru -6.75 7.04 -0.01", "Ru -5.40 4.66 0.08", "Ru -1.38 2.34 0.08", "Ru -2.66 4.78 0.06", "Ru 1.38 2.37 -0.02", "Ru -4.05 7.07 -0.02", "Ru -4.09 2.30 -0.08", "Ru 0.04 4.69 -0.04", "Ru -5.39 0.01 -0.03", "Ru -6.74 2.31 -0.03", "Ru -2.73 0.00 -0.04", "Ru -9.46 7.04 -0.03", "Ru 2.72 0.01 -0.02", "Ru 0.01 9.39 -0.03", "Ru 1.39 7.03 -0.04", "Ru -2.70 9.38 -0.03", "Ru -1.36 -2.33 -0.03", "Ru -9.46 2.33 -0.03", "Ru -4.04 -2.32 -0.02", "Ru -10.79 4.69 -0.03", "Ru -8.09 0.02 -0.02", "Ru 1.36 -2.31 -0.02"]}}, "as_the_other_functionals_relaxed_it": {"rev-vdW-DF2": {"lattice_longer_by_percent": 0.5, "binding": "Its Hf is bonded to 1 Ru of the surface; 3 of its O are each bonded to 1 Ru of the surface; 1 of its H is bonded to 1 Ru of the surface.", "bond_from_its_Hf_to_Ru_ang": 2.61}, "vdW-DF2": {"lattice_longer_by_percent": 3.6, "binding": "Its Hf is bonded to 2 Ru of the surface; 2 of its O are each bonded to 1 Ru of the surface.", "bond_from_its_Hf_to_Ru_ang": 3.11}}, "orbital_levels_from_the_vacuum_eV": {"about": "An empty level within 1.2 eV of the vacuum is left out.", "r²SCAN+rVV10": {"free_adsorbate": {"highest_filled": -6.15}}}, "runs_below": "They are those on the slab with its adsorbate, and any that ran out of memory. The references' had like inputs, and are left out with their warnings. The first steps were stopped after six on purpose, which the DFT code can call a failure.", "run_times": ["relaxations with a learned potential, and not DFT (157 atoms): 61 s on one shared H100.", "search for poses with the learned potential PET-MAD-S 1.6.0 and D3 (157 atoms): 3,137 s on 16 vCPUs (AMD EPYC).", "run in the DFT code that needed more memory, 11 runs: 52 to 302 s each on 8 vCPUs (AMD EPYC).", "r²SCAN+rVV10 first steps from several poses in the DFT code, 3 runs (157 atoms): 1,035 to 1,684 s each on 16 vCPUs (AMD EPYC).", "r²SCAN+rVV10 relaxation, 3 runs (157 atoms): 840 to 1,104 s each on 16 vCPUs (AMD EPYC).", "run in the DFT code that needed more memory: 962 s on 16 vCPUs (AMD EPYC).", "r²SCAN+rVV10 single point (157 atoms): 765 s on 32 vCPUs (AMD EPYC).", "r²SCAN+rVV10 single point, 2 runs (157 atoms): 812 to 851 s each on 16 vCPUs (AMD EPYC).", "rev-vdW-DF2 relaxation (157 atoms): 889 s on 16 vCPUs (AMD EPYC).", "rev-vdW-DF2 single point (157 atoms): 139 s on 32 vCPUs (AMD EPYC).", "vdW-DF2 relaxation (157 atoms): 1,220 s on 16 vCPUs (AMD EPYC).", "vdW-DF2 single point (157 atoms): 204 s on 32 vCPUs (AMD EPYC)."]}